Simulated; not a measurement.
{"formula": "Pb4Pt2Sb2O13", "space_group": "Imm2", "property": "relaxed structure and formation energy", "method": {"name": "r²SCAN", "program": "dft", "known_error": "On oxides and halides in our tests, it missed measured formation enthalpies by 0.07 eV per atom and volumes by 1% on average. Its competing phases and elements may have used any of our builds. Put on one zero, their energies agreed within 0.13 meV per atom in nine of ten, but about one magnetic run in fifty ended in another state."}, "notes": ["A learned potential took the relaxation's first steps, and DFT finished it. No distortion of lower symmetry was looked for, except any that an order of spins or orbitals brings, so the crystal may be unstable against one.", "The values with spin–orbit coupling rest on a further run, with no atom moved. All the others leave it out. In our tests on four compounds of Pb, formation energies lay 0.12 eV per atom below measured enthalpies on average without the coupling, and 0.03 below with it.", "The hull is built from a list of measured and predicted phases of these elements, in the same method. Most of those were relaxed by a learned potential and then loosely by DFT, which in a few left the potential's cell as it was.", "In our tests the cohesive energies of 22 transition metals missed by 0.4 eV per atom on average, and a compound carries its elements' errors in proportion.", "Without spin–orbit coupling, which lowers free atoms of Tl, Pb, Bi and Po, the cohesive energy is too high.", "A label such as Pb1 counts that element's sites, in the structure's order.", "The formation energy is relative to fcc Pb, fcc Pt, rhombohedral Sb and O₂ molecules.", "Our list of phases has no other structure of this formula, so none was compared.", "With spin–orbit coupling a gap in r²SCAN is usually too narrow, so it needn't be nearer the real one than the gap without."], "caution": "Some of these results are doubtful; see the notes after them.", "values": {"formation_energy_eV_per_atom": -1.246, "energy_above_hull_meV_per_atom": 0, "cohesive_energy_eV_per_atom": 4.32, "band_gap_eV": 0.51, "gap_is_direct": true, "least_direct_gap_eV": 0.51, "density_g_per_cm3": 9.64, "volume_Å3_per_atom": 13.7, "magnetic_order": "none", "formation_energy_with_spin_orbit_eV_per_atom": -1.195, "band_gap_with_spin_orbit_eV": 0.39, "least_direct_gap_with_spin_orbit_eV": 0.39, "dimensions_of_bonding": 3, "is_polar": true, "nearest_neighbours_Å": {"Sb–O": 1.98, "Pt–O": 2.01, "Pb–O": 2.29}, "neighbours": {"Pb1": "7 O (1 at 2.29 and 6 at 2.61 to 2.64 Å)", "Pb2": "7 O at 2.33 to 2.63 Å", "Pt": "6 O at 2.01 to 2.05 Å [PtO₆ octahedron, angles 85 to 96°]", "Sb": "6 O (2 at 1.98, 3 at 1.99 and 1 at 2.01 Å) [SbO₆ octahedron, angles 86 to 95°]", "O1": "4 Pb (2 at 2.29 and 2 at 2.33 Å)", "O2 and O4": "2 Pt at 2.02 to 2.05 Å (131 to 132° apart) and 2 Pb at 2.54 to 2.60 Å", "O3 and O5": "2 Sb at 1.99 to 2.01 Å (137 to 138° apart) and 2 Pb at 2.63 to 2.64 Å", "O6 and O7": "1 Sb at 1.98 to 1.99 Å, 1 Pt at 2.01 to 2.03 Å (Sb–O–Pt 134 to 135°) and 2 Pb at 2.61 to 2.63 Å"}, "shortest_distances_of_other_pairs_Å": {"Pb–Pb": 3.62, "Pb–Pt": 3.68, "Pt–Pt": 3.68, "Pt–Sb": 3.69, "Pb–Sb": 3.69, "Sb–Sb": 3.72}, "lowest_mixture_of_other_formulas": [{"formula": "Pb14Sb10O39", "space_group": "Amm2", "share_of_atoms": 0.444, "formation_energy_eV_per_atom": -1.483, "structure_is_by_analogy": true}, {"formula": "Pb4Pt4O13", "space_group": "F-43m", "share_of_atoms": 0.333, "formation_energy_eV_per_atom": -0.937, "structure_is_from": "our own calculations"}, {"formula": "PbPt2O4", "space_group": "P-1", "share_of_atoms": 0.111, "formation_energy_eV_per_atom": -0.858, "structure_is_from": "the Materials Project"}, {"formula": "PbSb2O6", "space_group": "P-31m", "share_of_atoms": 0.111, "formation_energy_eV_per_atom": -1.552, "structure_is_from": "the Materials Project"}], "energy_above_that_mixture_meV_per_atom": -6}, "structure": {"cell": {"a": 7.415, "b": 7.461, "c": 10.4}, "sites": [["Pb", "4c", 0.2531, 0, 0], ["Pb", "4d", 0, 0.254, 0.257], ["Pt", "4c", 0.2517, 0, 0.5009], ["Sb", "4d", 0, 0.2505, 0.7508], ["O", "2a", 0, 0, 0.1266], ["O", "2a", 0, 0, 0.4198], ["O", "2a", 0, 0, 0.8216], ["O", "2b", 0, 0.5, 0.0798], ["O", "2b", 0, 0.5, 0.6822], ["O", "8e", 0.1947, 0.3013, 0.8765], ["O", "8e", 0.1988, 0.2021, 0.6265]], "relaxed_in": "r²SCAN", "before_relaxation": {"source": "a guess, made by putting other elements into another crystal's structure, and relaxing or resizing it with learned potentials", "space_group": "Imm2", "cell": {"a": 7.397, "b": 7.468, "c": 10.446}, "sites": [["Pb", "4c", 0.2561, 0, 0], ["Pb", "4d", 0, 0.253, 0.2556], ["Pt", "4c", 0.2506, 0, 0.504], ["Sb", "4d", 0, 0.2508, 0.7542], ["O", "2a", 0, 0, 0.1241], ["O", "2a", 0, 0, 0.4235], ["O", "2a", 0, 0, 0.825], ["O", "2b", 0, 0.5, 0.0825], ["O", "2b", 0, 0.5, 0.6857], ["O", "8e", 0.1954, 0.3012, 0.8795], ["O", "8e", 0.1986, 0.2017, 0.6294]]}}, "notes_on_the_results": {"notes": ["With a gap as narrow as this crystal's, r²SCAN can put the wrong valley lowest, as it does in Ge.", "Through its 7 O, Pb1 shares edges with 3 Pb, 2 Pt and 4 Sb, and corners with 3 Pb. Through its 7 O, Pb2 shares edges with 3 Pb, 4 Pt and 2 Sb, and corners with 3 Pb. Through its 6 O, Pt shares edges with 6 Pb, and corners with 2 Pt (Pt–O–Pt 131 to 132°) and 4 Sb. Through its 6 O, Sb shares edges with 6 Pb, and corners with 4 Pt and 2 Sb (Sb–O–Sb 137 to 138°).", "The relaxed crystal is itself among the listed phases, one built by analogy with a form of Pb₄Sn₂Sb₂O₁₃.", "No moments survive from a start with parallel spins.", "The band gap is direct, at Γ.", "Spin–orbit coupling changes the gap by at most a third, and on average narrows the direct gaps by under a third of the least one, so the bands are taken not to be inverted by it.", "In our tests on compounds of Rh, Ir, Pd, Pt or Au with oxygen or a halogen, so narrow a gap in r²SCAN was typically 45 to 65% narrower than HSE06's, which may itself be too wide."]}, "run_times": {"relaxation_and_ground_state": ["The learned potential PET-MAD, first guess at the structure, which DFT may not use (21 atoms): 8 s on 4 vCPUs (Intel Xeon).", "r²SCAN single point, 4 runs (21 atoms): from 16 s (48 k-points) to 33 s (5×5×5 k-mesh) on 4 vCPUs (Intel Xeon), summing to 1.7 min.", "r²SCAN relaxation (21 atoms, 4×4×4 k-mesh, 5 steps): 11 s on 16 vCPUs (Intel Xeon).", "r²SCAN single point with band energies (21 atoms, 72 k-points, bands at 91 k-points): 11 s on 16 vCPUs (AMD EPYC).", "r²SCAN single point with band energies (21 atoms, 72 k-points, bands at 4 k-points): 24 s on 4 vCPUs (Intel Xeon).", "r²SCAN+SOC single point with band energies, 2 runs (21 atoms, 48 k-points): 23 s (bands at 9 k-points) and 46 s (with a search for the band edges over many further k-points) on 16 vCPUs.", "Together these used 33 vCPU-minutes."]}}